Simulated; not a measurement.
{"title": "OH• taking H from (*C)₂(*CH)CH, on diamond(100)-(2×1), with one H on each dimer atom", "sort": "abstraction by a radical", "process": "chemical etching, by neutral molecules or atoms in a vacuum, with no ions, light or solvent", "equation": "(*C)₂(*CH)CH + OH(g) → (*C)₂(*CH)C• + H₂O(g)", "notation": "A star marks an atom that is bound to the rest of the solid, a dot a dangling bond, and (g) one molecule or atom in the gas.", "surface": "diamond(100)-(2×1), with one H on each dimer atom.", "molecules": ["OH, hydroxyl radical"], "series": [{"series": "A radical takes an atom from the surface (the surface: diamond(100)-(2×1), with one H on each dimer atom; the site: 1; the bond: to H; the atom's end groups: H; the atom's bonds to the solid: 3)", "what_changes": "the etchant", "here": "OH"}, {"series": "A radical takes an atom from the surface (the etchant: OH; the atom's end groups: H; the atom's bonds to the solid: 3; the kind of bond: an end group's)", "what_changes": "the surface and its site", "here": "diamond(100)-(2×1), with one H on each dimer atom; site 1; (*C)₂(*CH)CH; bond to H"}], "method": {"slab": "The slab was cut from the bulk crystal, with 8 atomic layers and a back of H-ended dimers. The lowest 3 layers and their H are held. For this record DFT relaxed all but the 64 held atoms of the slab's 160 (C₁₂₈H₃₂), in a periodic cell of 10.06 by 10.06 Å at 90° (1.01 nm²) that is 25 Å high.", "dft": "Plane-wave PAW DFT, with a cutoff of 540 eV (around which the plane waves fade out), a 2×2 mesh of k-points shifted from Γ by 0.5 and 0.5 of a step, Gaussian smearing of 0.01 eV and a dipole correction. Each gas is one molecule in a box, at the same cutoff. Structures were converged on r²SCAN+rVV10's own forces, to 0.03 eV/Å unless a doubt says otherwise, by our optimiser, in which a learned potential only chooses the next point. Each energy is then a single point with a search for lower electronic states, magnetic ones included. The values in HSE06-D3(BJ), rev-vdW-DF2 and RPBE are such single points on r²SCAN+rVV10's structures, and not those methods' own minima or saddles. RPBE has no dispersion term, so can put a state that dispersion binds, as it does a large adsorbed molecule, far too high.", "search": "Paths were searched with the potential PET-MAD (PET-MAD-S 1.6, learned from r²SCAN without spin), with D3(BJ) added. From 1 choice of reacting atoms it relaxed 108 poses with the bonds half made, tried to climb from 14 of them to saddles, and drove the bonds from 10 other starts, and found 19 paths, repeats included. 3 of the lowest paths were then tried in DFT. The record gives one that runs downhill from the gas if there is one, and otherwise the lowest, preferring those without side reactions. A lower path, or another reaction altogether, may exist. Any barrier between the gas and the path's start wasn't searched for in DFT. Beside those counts, a second search from 29 new starts, with another learned potential, offered DFT one further path. The path that is given came from it. The lowest product was also sought by a second search, from new starts.", "clusters": "A value “on a cluster” is the slab's in HSE06-D3(BJ), plus the named method's less HSE06-D3(BJ)'s on C4H11O, which is cut from each structure around the reacting atoms, with H on its 8 cut bonds. A gas is its own cluster. Those runs are the DFT code's, all-electron and scalar-relativistic, with the functionals in x2c-TZVPPall with added diffuse functions, and with no counterpoise correction. CCSD(T) is on restricted Hartree–Fock orbitals, with a frozen core and frozen natural orbitals, in x2c-TZVPPall, and MP2 adds the step to x2c-QZVPPall with diffuse functions, without extrapolating. Whatever the cluster leaves out, such as most of a molecule's binding by dispersion, stays the hybrid's. As a test of the cut, the change from r²SCAN+rVV10 to HSE06-D3(BJ) in the reaction energy differs by 0.01 eV between cluster and slab, or 1% of that value.", "zero_point_terms": "They are harmonic, from the vibrations of 8 atoms at and around the reacting bonds, with all the others held.", "warnings": "The optimiser's points go through the program's interface for dynamics, which can warn of a trajectory's energy whenever the search jumps to an unrelated structure. A real change of electronic state at a given structure shows against its single point, and is then listed as a doubt."}, "known_errors": ["For five abstractions of H from silanes and germane by H or Br atoms in the gas, whose measured activation energies are 0.03 to 0.22 eV, r²SCAN+rVV10 and HSE06-D3(BJ) gave no barrier, and CCSD(T) on r²SCAN+rVV10's paths was 67% too low, so all missed our mark.", "In a random 44 steps with a whole barrier, a harder search from another seed moved that by a mean 0.04 eV (3%), and lowered no highest saddle by over 0.05 eV, but in two it found only a barrier 0.3 or 0.5 eV (5 or 48%) higher. Of eight with a partial or stray path, it lowered one by 1.05 eV (75% of those barriers' mean). Of 11 with no barrier, it gave a saddle in one. ", "Energies are electronic ones, extrapolated to no smearing, with no zero-point, thermal or entropy terms and no spin–orbit coupling. They hold for this slab and coverage, and the slab's size wasn't varied for this case."], "doubts": ["Semilocal DFT spreads an unpaired electron too widely, which usually lowers a radical's barriers, and can remove them."], "reacting_bonds": {"mechanism_searched": "The radical takes H from C, and leaves with it.", "site_and_mechanism": "directly", "bonds_to_form": ["O161–H145"], "bonds_to_break": ["C113–H145"]}, "outcome": "No barrier was found along this path. DFT followed it downhill to the reacted state. It starts 0.26 eV below the reactants apart, with the gas's nearest atom 2.4 Å from one of the surface's. The gas can also stay whole, as the adsorbed complex, and the barrier from that is unknown. The step's largest rise is from the path's end to the products apart.", "values": [{"quantity": "barrier from the path's start to its end", "definition": "No saddle was found, in r²SCAN+rVV10. The other methods didn't test that.", "eV": {"r²SCAN+rVV10": 0.0}}, {"quantity": "largest rise", "definition": "Each method's own largest rise from one state to a later one, between the reactants and the products, among the states that it calculated. In r²SCAN+rVV10 it's from the path's end to the products apart.", "eV": {"r²SCAN+rVV10": 0.35, "CCSD(T) on a cluster": 0.27, "HSE06-D3(BJ)": 0.31, "rev-vdW-DF2": 0.35, "RPBE": 0.1, "ωB97M-V on a cluster": 0.29}, "agreement": "The slab's 3 methods with dispersion span 0.04 eV, or 11% of r²SCAN+rVV10's value.", "zero_point_term_to_add_eV": {"r²SCAN+rVV10": -0.05}}, {"quantity": "adsorption energy", "definition": "The energy of the adsorbed complex less that of the reactants apart. It's negative where the gas binds, before it reacts. Only places near the reacting sites were searched.", "eV": {"r²SCAN+rVV10": -0.33, "CCSD(T) on a cluster": -0.12, "HSE06-D3(BJ)": -0.15, "rev-vdW-DF2": -0.56, "RPBE": -0.31, "ωB97M-V on a cluster": -0.13}, "agreement": "The slab's 3 methods with dispersion agree on the sign, and span 0.41 eV, or 124% of r²SCAN+rVV10's value. RPBE, without dispersion, has the same sign as r²SCAN+rVV10.", "zero_point_term_to_add_eV": {"r²SCAN+rVV10": 0.03}}, {"quantity": "reaction energy", "definition": "The energy of the products apart less that of the reactants apart. It's negative where the step releases energy. The surface after was relaxed from this path's end, and may not be in its lowest form.", "eV": {"r²SCAN+rVV10": -0.69, "CCSD(T) on a cluster": -0.58, "HSE06-D3(BJ)": -0.63, "rev-vdW-DF2": -0.78, "RPBE": -0.78, "ωB97M-V on a cluster": -0.55}, "agreement": "The slab's 3 methods with dispersion agree on the sign, and span 0.15 eV, or 22% of r²SCAN+rVV10's value. RPBE, without dispersion, has the same sign as r²SCAN+rVV10.", "zero_point_term_to_add_eV": {"r²SCAN+rVV10": 0.01}}, {"quantity": "reaction energy before anything leaves", "definition": "The energy of the path's end less that of the reactants apart.", "eV": {"r²SCAN+rVV10": -1.04, "CCSD(T) on a cluster": -0.85, "HSE06-D3(BJ)": -0.94, "rev-vdW-DF2": -1.12, "RPBE": -0.88, "ωB97M-V on a cluster": -0.84}, "agreement": "The slab's 3 methods with dispersion agree on the sign, and span 0.18 eV, or 17% of r²SCAN+rVV10's value. RPBE, without dispersion, has the same sign as r²SCAN+rVV10.", "zero_point_term_to_add_eV": {"r²SCAN+rVV10": 0.06}}, {"quantity": "desorption energy of what leaves", "definition": "The energy of the products apart less that of the path's end. It includes the surface's relaxation afterwards, and no barrier to it was searched for.", "eV": {"r²SCAN+rVV10": 0.35, "CCSD(T) on a cluster": 0.27, "HSE06-D3(BJ)": 0.31, "rev-vdW-DF2": 0.35, "RPBE": 0.1, "ωB97M-V on a cluster": 0.29}, "agreement": "The slab's 3 methods with dispersion agree on the sign, and span 0.04 eV, or 11% of r²SCAN+rVV10's value. RPBE, without dispersion, has the same sign as r²SCAN+rVV10.", "zero_point_term_to_add_eV": {"r²SCAN+rVV10": -0.05}}], "notes": ["A separate search over sites and conformers found no product of this equation alone that lies more than 0.05 eV below this path's."], "states": {"about": "All of these are r²SCAN+rVV10's, unless a key names another method. An atom's number is its place in the cell, and a bonded neighbour is any atom within about 1.3 times the sum of the covalent radii, which at a saddle can be a mere contact. Energies count from the surface before the step, with any arriving gas far away. Stiff vibrations are the harmonic ones above 1300 cm⁻¹, of the atoms around the reacting bonds alone. Atoms' moments are Hirshfeld's. A slab's gap and edges are those of the whole thin slab at its k-points, surface states and underside included, so they aren't the material's own. Those points omit Γ, so they can overstate even the slab's gap, and serve only to compare states. Where a molecule has no bound empty level, its LUMO is a state of its box. The dipole is the whole cell's, and is positive where its positive end is on top.", "in_order": [{"state": "the surface before the step", "is": "a minimum", "lengths_Å": {"C113–H145": 1.09}, "stiff_vibrations_per_cm": [3017, 3031], "bonded_neighbours_Å": {"C113": "H145 1.09, C98 1.54, C102 1.54, C116 1.62", "H145": "C113 1.09"}, "bader_charges_e": {"C113": 0.01, "H145": -0.03}, "gap_eV": {"r²SCAN+rVV10": 4.38, "HSE06-D3(BJ)": 4.72}, "band_edges_from_the_vacuum_eV": {"r²SCAN+rVV10": {"highest_filled": -4.65, "lowest_empty": -0.27}, "HSE06-D3(BJ)": {"highest_filled": -5.1, "lowest_empty": -0.39}}, "dipole_e_Å": 0.0}, {"state": "the arriving gas", "is": "a molecule of HO", "stiff_vibrations_per_cm": [3717], "bonded_neighbours_Å": {"O161": "H162 0.97"}, "bader_charges_e": {"O161": -0.56}, "moments_muB": {"molecule": 1.0, "O161": 0.96}, "homo_lumo_gap_eV": {"r²SCAN+rVV10": 2.34, "HSE06-D3(BJ)": 4.1}}, {"state": "the adsorbed complex", "is": "a minimum off the path, the lowest that was found with the gas whole, which may lie at another site", "energy_eV": -0.33, "lengths_Å": {"O161–H145": 2.14, "O161–H157": 2.18}, "stiff_vibrations_per_cm": [2901, 3027, 3740], "bonded_neighbours_Å": {"H145": "C113 1.10", "H157": "C125 1.10", "O161": "H162 0.97"}, "bader_charges_e": {"H145": 0.05, "H157": 0.04, "O161": -0.77, "sum over the atoms from the gas": -0.24}, "moments_muB": {"cell": 1.0, "O161": 0.7}, "gap_eV": {"r²SCAN+rVV10": 0.21, "HSE06-D3(BJ)": 0.59}, "dipole_e_Å": -0.27}, {"state": "the path's start", "is": "no minimum, but the point from which DFT's free relaxation began, as the potential's search placed it", "energy_eV": -0.26, "lengths_Å": {"O161–H145": 2.41, "C113–H145": 1.1}}, {"state": "the path's end", "is": "a minimum", "energy_eV": -1.04, "lengths_Å": {"O161–H145": 0.98, "C113–H145": 1.98}, "stiff_vibrations_per_cm": [1635, 3017, 3377, 3850], "bonded_neighbours_Å": {"C113": "C102 1.50, C98 1.50, C116 1.59", "H145": "O161 0.98", "O161": "H162 0.96, H145 0.98"}, "bader_charges_e": {"C113": -0.12, "H145": 0.56, "O161": -1.17}, "moments_muB": {"cell": 1.0, "C113": 0.56}, "gap_eV": {"r²SCAN+rVV10": 2.18, "HSE06-D3(BJ)": 2.92}, "dipole_e_Å": -0.18}, {"state": "the surface after the step", "is": "a minimum", "stiff_vibrations_per_cm": [3020], "bonded_neighbours_Å": {"C113": "C98 1.51, C102 1.51, C116 1.59"}, "bader_charges_e": {"C113": -0.09}, "moments_muB": {"cell": 1.0, "C113": 0.65}, "gap_eV": {"r²SCAN+rVV10": 2.61, "HSE06-D3(BJ)": 3.33}, "band_edges_from_the_vacuum_eV": {"r²SCAN+rVV10": {"highest_filled": -4.33, "lowest_empty": -1.72}, "HSE06-D3(BJ)": {"highest_filled": -4.76, "lowest_empty": -1.44}}, "dipole_e_Å": -0.07}, {"state": "the leaving gas", "is": "a molecule of H₂O", "lengths_Å": {"O161–H145": 0.96}, "stiff_vibrations_per_cm": [1641, 3810, 3912], "bonded_neighbours_Å": {"H145": "O161 0.96", "O161": "H162 0.96, H145 0.96"}, "bader_charges_e": {"H145": 0.57, "O161": -1.13}, "homo_lumo_gap_eV": {"r²SCAN+rVV10": 7.22, "HSE06-D3(BJ)": 7.97}}]}, "structures": {"about": "Positions in Å of the reacting groups and the atoms that hold them, with the vacuum along +z. The minima and saddles are r²SCAN+rVV10's. The slab is periodic in its plane, so two bonded atoms may be printed a cell apart.", "the path's start": "C98 6.29 8.74 12.31; C102 8.80 8.74 12.31; C113 7.54 8.37 13.12; C116 7.54 6.75 13.10; H145 7.53 8.79 14.14; O161 6.34 8.39 16.20; H162 6.59 7.48 16.44", "the path's end": "C98 6.29 8.75 12.32; C102 8.81 8.75 12.32; C113 7.55 8.35 13.04; C116 7.55 6.76 13.10; H145 7.54 9.11 14.86; O161 7.54 9.52 15.75; H162 7.57 8.78 16.36"}, "run_times": ["search for the step's paths with the learned potential PET-MAD and D3(BJ) (162 atoms): 1,545 s on 16 vCPUs (Intel Xeon).", "starts for a second search with the learned potential PET-MAD and D3(BJ) (162 atoms): 293 s on 8 vCPUs (Intel Xeon).", "searches for saddles and their ends with a learned potential, and not DFT (162 atoms): 66 s on one shared H100.", "single points on a second search's paths with the learned potential PET-MAD and D3(BJ) (162 atoms): 83 s on 4 vCPUs (Intel Xeon).", "r²SCAN+rVV10 relaxation, with the learned potential PET-MAD choosing the steps, 7 runs (159 to 162 atoms): 99 to 1,481 s each on 16 vCPUs (AMD EPYC, Intel Xeon).", "r²SCAN+rVV10 single point, with a search for lower electronic states, 9 runs (159 to 162 atoms): 116 to 808 s each on 16 vCPUs (AMD EPYC, Intel Xeon).", "r²SCAN+rVV10 relaxation of a molecule in the DFT code, with the learned potential PET-MAD choosing the steps, 2 runs (2 to 3 atoms): 37 to 51 s each on 8 vCPUs (AMD EPYC, Intel Xeon).", "r²SCAN+rVV10 single point of a molecule in the DFT code, with a search for lower electronic states, 2 runs (2 to 3 atoms): 16 to 32 s each on 8 vCPUs (AMD EPYC, Intel Xeon).", "r²SCAN+rVV10 search for saddles and their ends in the DFT code, with the learned potential PET-MAD choosing the steps (162 atoms): 17,799 s on 16 vCPUs (AMD EPYC).", "search for the lowest product with the learned potential PET-MAD and D3(BJ) (162 atoms): 131 s on 16 vCPUs (Intel Xeon).", "first guesses at the step's saddles with the learned potential PET-MAD and D3(BJ) (162 atoms): 482 s on 16 vCPUs (AMD EPYC).", "relaxations with a learned potential, and not DFT (159 atoms): 9 s on one shared H100.", "checks of the proposed structures with the learned potential PET-MAD and D3(BJ) (162 atoms): 49 s on 8 vCPUs (AMD EPYC).", "rev-vdW-DF2 single point of a molecule in the DFT code, with a search for lower electronic states, 2 runs (2 to 3 atoms): 16 to 34 s each on 8 vCPUs (AMD EPYC, Intel Xeon).", "RPBE single point of a molecule in the DFT code, with a search for lower electronic states, 2 runs (2 to 3 atoms): 13 to 22 s each on 8 vCPUs (Intel Xeon).", "HSE06-D3(BJ) single point of a molecule in the DFT code, with a search for lower electronic states, 2 runs (2 to 3 atoms): 14 to 38 s each on 8 vCPUs (Intel Xeon).", "rev-vdW-DF2 single point, with a search for lower electronic states (160 atoms): 63 s on 16 vCPUs (AMD EPYC).", "RPBE single point, with a search for lower electronic states (160 atoms): 136 s on 16 vCPUs (Intel Xeon).", "HSE06-D3(BJ) single point, with a search for lower electronic states (160 atoms): 21 s on one H100.", "rev-vdW-DF2 single points on 3 structures in the DFT code, with a search for lower electronic states (162 atoms): 324 s on 16 vCPUs (AMD EPYC).", "RPBE single points on 3 structures in the DFT code, with a search for lower electronic states (162 atoms): 389 s on 16 vCPUs (Intel Xeon).", "HSE06-D3(BJ) single points on 3 structures in the DFT code, with a search for lower electronic states (162 atoms): 76 s on one H100.", "r²SCAN+rVV10 force constants by finite differences in the DFT code, 4 runs (159 to 162 atoms): 336 to 2,137 s each on 16 vCPUs (AMD EPYC, Intel Xeon).", "r²SCAN+rVV10 force constants by finite differences in the DFT code, 2 runs (2 to 3 atoms): 70 to 108 s each on 8 vCPUs (AMD EPYC, Intel Xeon).", "single points of a molecule or a capped cluster in HSE06-D3(BJ), ωB97M-V, r²SCAN+rVV10, in a triple-zeta basis, in the DFT code, 6 runs (2 to 16 atoms): 5 to 51 s each on 8 vCPUs (AMD EPYC, Intel Xeon).", "CCSD(T) of a molecule or a capped cluster in a triple-zeta basis, with MP2 in a quadruple-zeta one, in the DFT code, 6 runs (2 to 16 atoms): 7 to 1,404 s each on 8 vCPUs (Intel Xeon)."]}